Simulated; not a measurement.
{"material": "amorphous Si₄₂Al₂₉Ta₂₉ oxynitride with 29% N", "family": "silicate, aluminate and oxynitride glasses", "design": {"Al": 29, "Mg": 0, "Sr": 0, "La": 0, "Y": 0, "Sc": 0, "Ta": 29, "Ti": 0, "nitrogen": 29}, "nominal_atomic_percent": {"Si": 15.29, "Al": 10.56, "Ta": 10.56, "O": 45.15, "N": 18.44}, "method": "A learned potential (a NEP fitted to r²SCAN) cooled 16 melts of about 400 atoms from 3678 K at 7 K/ps in LAMMPS. Anions were kept from pairing in the melts, and any percentage of N in the name is of the anions. The densities and neighbours are the potential's, at 300 K, over the 16 that stayed amorphous. The mean coordination counts the anions around a cation, which lie within 2.4 Å of Al, 2.1 Å of Si and 2.6 Å of Ta, or 0.1 Å more for nitrogen. The neighbours are counted in the same way. The rest are means over small cells, which the potential quenched faster. r²SCAN in the DFT code relaxed the atoms without spin, in a cell whose volume the potential had set, and HSE06 was run on the result. A gap lies between a cell's highest filled and lowest empty levels at Γ, so tail and defect states count. The formation energy is from the elements' crystals and O₂ and N₂ molecules, with no correction. The quench is many orders of magnitude faster than any real melt's, and the glass has no hydrogen or pores, so a deposited film may be denser or lighter. This composition may crystallise, unmix or lose nitrogen when it is really melted.", "check_against_measurements": {"summary": "This method's density was compared with 56 measurements on bulk silicate, aluminate and oxynitride glasses, of which 23 were new after the potential's last refit. It was 4% low on average and 11% low at worst, in the only glass with Ta, and a change between two glasses was off by 3.7% (root mean square). Only one glass had Ti, and every one with nitrogen also had Mg, Sr, Sc, Y or La. The number density is the same quantity over the known mean mass, so it has the same errors. No deposited film was compared, and nor was any gap, formation energy or coordination number.", "properties": {"density": {"bar": "met", "least_change_taken_as_resolved": "8%"}, "number density": {"bar": "met", "least_change_taken_as_resolved": "8%"}}}, "density_g_per_cm3": {"mean": 4.451, "standard_error": 0.018}, "atoms_per_nm3": {"mean": 74.361, "standard_error": 0.338}, "mean_coordination": {"mean": 4.417, "standard_error": 0.008}, "formation_energy_ev_per_atom": {"mean": -2.348, "standard_error": 0.005}, "r2scan_gap_ev": {"mean": 2.635, "standard_error": 0.123}, "hse06_gap_ev": {"mean": 3.554, "standard_error": 0.119}, "each_glass_density_g_per_cm3": [4.454, 4.421, 4.384, 4.562, 4.317, 4.498, 4.502, 4.435, 4.341, 4.558, 4.381, 4.54, 4.456, 4.468, 4.484, 4.41], "neighbours": {"Al": {"O": {"number": 3.219, "distance_angstrom": 1.813}, "N": {"number": 1.03, "distance_angstrom": 1.895}}, "Si": {"O": {"number": 2.565, "distance_angstrom": 1.64}, "N": {"number": 1.443, "distance_angstrom": 1.726}}, "Ta": {"O": {"number": 3.053, "distance_angstrom": 2.011}, "N": {"number": 2.126, "distance_angstrom": 2.022}}}, "small_cells": {"asked": 6, "relaxed": 6, "with_hse06": 6, "whose_relaxation_ended_early": 0, "with_crystalline_order": 0}, "run_times": ["a learned potential's quench at 7 K/ps in LAMMPS, 4 melts to a run, 4 runs (398 to 401 atoms): 2,857 to 3,459 s each on 4 vCPUs (AMD EPYC, Intel Xeon).", "a learned potential's quench of 6 small cells in LAMMPS (77 atoms): 323 s on 4 vCPUs (AMD EPYC).", "r²SCAN relaxation, 6 runs (77 to 82 atoms): 41 to 107 s each on 16 vCPUs (AMD EPYC, Intel Xeon).", "r²SCAN single point, 6 runs (77 to 82 atoms): 6 to 21 s each on 16 vCPUs (AMD EPYC, Intel Xeon).", "HSE06 single point, 6 runs (77 to 82 atoms): 13 to 45 s each on 16 vCPUs (AMD EPYC, Intel Xeon)."]}